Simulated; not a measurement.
{"formula": "Ba3CuTa2O9", "space_group": "C2/m", "property": "lattice thermal conductivity", "of": {"temperature_K": 300}, "method": {"name": "harmonic phonons by finite displacements in r²SCAN", "program": "Our DFT code for the forces and phonopy 4.13 for the interpolation, with our own scripts for the force constants and sums", "known_error": "In our tests of r²SCAN, 11 of 136 crystals with a measured structure had an imaginary mode, and in 7 crystals whose lowest mode was at 20i to 73i cm⁻¹, VASP's lay within 9 cm⁻¹ of it."}, "notes": ["Wavevectors q are in the reciprocal axes of the conventional cell.", "The values leave out spin–orbit coupling.", "The remaining notes are on the crystal's structure and ground state.", "r²SCAN can choose the wrong magnetic order, or give one to a crystal that really has none."], "caution": "Some of these results are doubtful; see the notes after them.", "values": {"conductivity_W_per_m_K": null}, "structure": {"cell": {"a": 9.886, "b": 5.854, "c": 7.119, "beta": 92.72}, "sites": [["Ba", "2a", 0, 0, 0], ["Ba", "4i", 0.336, 0, 0.3391], ["Cu", "2c", 0, 0, 0.5], ["Ta", "4i", 0.3293, 0, 0.8245], ["O", "2b", 0, 0.5, 0], ["O", "4e", 0.25, 0.25, 0], ["O", "4i", 0.1593, 0, 0.6737], ["O", "8j", 0.0941, 0.2629, 0.322]], "relaxed_in": "r²SCAN", "starting_structure": "a calculated one from the Open Quantum Materials Database"}, "ground_state": {"method": "r²SCAN", "program": "our DFT code", "energy_above_hull_meV_per_atom": 0, "magnetic_order": "antiferromagnetic"}, "notes_on_the_results": {"notes": ["No conductivity was calculated, since the Boltzmann equation needs every phonon to be real.", "There are imaginary modes at 1 of the 6 wavevectors that were calculated. The lowest calculated mode is 26i cm⁻¹ at q = (0, 0, 1/2). It has 46% of its kinetic energy on Ta, 29% on Ba and 25% on O, and moves the atoms mostly along b. O moves furthest. So the crystal would distort at 0 K, unless zero-point motion prevents it. Heat can make such a structure stable, which harmonic phonons can't show.", "The remaining notes are on the crystal's structure and ground state.", "The crystal's relaxation began in space group P-3m1 with 15 atoms in the primitive cell, and didn't keep that symmetry.", "Without a U, the gap in r²SCAN of a compound with moments on an open d shell can be several times too narrow."]}, "run_times": {"this_property": ["Our DFT code, r²SCAN single point, 131 runs (spin-polarised): from 40 s (30 atoms, 64 k-points) to 79 s (60 atoms, 32 k-points) on 16 vCPUs, summing to 2.0 h.", "Our DFT code, PBEsol+U single point, 2 runs (30 atoms, 24 k-points, spin-polarised): 16 to 20 s each on 4 vCPUs (AMD EPYC).", "Our DFT code, PBEsol+U single point (30 atoms, 108 k-points, spin-polarised): 19 s on 16 vCPUs (AMD EPYC).", "Our DFT code, PBEsol+U search for the lowest filling of the orbitals (30 atoms, 9 k-points, spin-polarised, light settings): 64 s on 4 vCPUs (AMD EPYC).", "Our DFT code, PBEsol+U relaxation (30 atoms, 24 k-points, spin-polarised, 6 steps): 15 s on 16 vCPUs (AMD EPYC).", "Our DFT code, PBEsol+U single point with band energies, 3 runs (30 atoms, 108 k-points, spin-polarised): from 35 s (bands at 55 k-points) to 47 s (bands at 86 k-points) on 16 vCPUs (AMD EPYC), summing to 2.1 min.", "Our DFT code, PBEsol+U DFPT permittivity and Born charges with their ground state (30 atoms, 45 k-points, further k-points of its own for the field's response, spin-polarised): 2.0 min on 16 vCPUs (AMD EPYC).", "phonopy, phonon spectrum and thermal properties from given force constants (15 atoms): 5 s on 4 vCPUs (AMD EPYC).", "phonopy, phonon density of states from given force constants (15 atoms): 2 s on 4 vCPUs (AMD EPYC).", "Together these used 33 vCPU-hours."]}}